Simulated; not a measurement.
{"formula": "TlNO3", "space_group": "Pnma", "property": "surface energy and band edges", "of": {"face": "(1 0 0)", "termination": "2 O, with N at 0.86 Å beneath it as cut"}, "method": {"name": "r²SCAN on a slab, with HSE06 for the band edges that are marked so", "program": "dft", "known_error": "In our tests on ten faces, ionisation energies were on average 0.4 eV off in HSE06 and 0.8 in r²SCAN, and up to 1.1 and 1.7 too low (MgO), and seven faces' affinities 0.3 and 0.4 eV off on average, and up to 0.9 and 1.2; the surface energy is untested."}, "notes": ["The band edges are the crystal's own, and leave out the face's states in the gap.", "The slab is bare and stoichiometric. A learned potential (PET-OMat) chose its cut and starting positions, from which r²SCAN relaxed it, with its middle held. A reconstruction may have been missed.", "The remaining notes are on the crystal's structure and ground state.", "The gap in r²SCAN is typically 20 to 30% too narrow, by our tests."], "values": {"surface_energy_J_per_m2": 0.19, "ionisation_energy_eV": 6.82, "electron_affinity_eV": 3.47, "ionisation_energy_hse06_eV": 7.59, "electron_affinity_hse06_eV": 3.05, "gap_at_face_eV": 3.13, "filled_surface_states_above_valence_top_eV": 0.22, "tensile_surface_stress_averaged_over_directions_N_per_m": 0.3, "outer_atoms_move_out_from_slab_middle_A": {"O": {"least": -0.2, "greatest": -0.01}}}, "structure": {"cell": {"a": 12.215, "b": 7.941, "c": 6.21}, "sites": [["Tl", "8d", 0.1261, 0.0047, 0.2094], ["N", "4c", 0.109, 0.25, 0.7367], ["N", "4c", 0.3608, 0.25, 0.1641], ["O", "4c", 0.0384, 0.25, 0.8866], ["O", "4c", 0.2917, 0.25, 0.011], ["O", "4c", 0.3265, 0.25, 0.3529], ["O", "4c", 0.4604, 0.25, 0.1201], ["O", "8d", 0.1428, 0.1128, 0.6655]], "relaxed_in": "r²SCAN", "starting_structure": "a measured one from the Crystallography Open Database", "slab": {"atoms": 80, "thickness_A": 24.4, "surface_cell": {"a": 6.21, "b": 7.94, "gamma": 90.0}}}, "ground_state": {"method": "r²SCAN", "program": "dft", "energy_above_hull_meV_per_atom": 0, "magnetic_order": "none"}, "notes_on_the_results": {"notes": ["The cut breaks 16.2 Tl–O (2.91 to 3.00 Å) bonds per nm², besides 8.1 Tl–O (3.50 Å) contacts, for the two new faces together.", "The values leave out spin–orbit coupling, which takes the crystal's gap from 3.35 to 3.25 eV, and can move both band edges.", "Another cut of this face gives 0.19 J/m²."]}, "run_times": {"this_property": ["The learned potential PET-OMat, first guess at the structure, which DFT may not use (40 atoms): 11 s on 4 vCPUs (Intel Xeon).", "The learned potential PET-OMat, screening and relaxations of candidate slabs, 4 runs: from 3.8 min (at most 128 atoms, 1 face) to 23 min (at most 128 atoms, 12 faces) on 16 vCPUs, summing to 42 min.", "r²SCAN relaxation in a fixed cell, 5 runs (cell with vacuum): from 30 s (80 atoms, 9 k-points, 6 steps) to 1.9 min (200 atoms, 4 k-points, 6 steps) on 16 vCPUs (AMD EPYC), summing to 5.3 min.", "r²SCAN single point, 7 runs (cell with vacuum): from 7 s (80 atoms, 2 k-points) to 75 s (200 atoms, 4 k-points) on 16 vCPUs (AMD EPYC), summing to 4.2 min.", "r²SCAN single point, 2 runs (40 atoms, 4 k-points, cell with vacuum): 22 to 23 s each on 4 vCPUs.", "r²SCAN single point, 7 runs: from 16 s (40 atoms, 24 k-points) to 2.9 min (80 atoms, 8 k-points, cell with vacuum) on 4 vCPUs, summing to 6.9 min.", "r²SCAN single point with band energies, 4 runs (cell with vacuum): from 47 s (80 atoms, 12 k-points, bands at 16 k-points) to 3.8 min (200 atoms, 4 k-points, bands at 12 k-points) on 16 vCPUs (AMD EPYC), summing to 7.0 min.", "r²SCAN single point with band energies (40 atoms, 12 k-points, bands at 1 k-point): 19 s on 4 vCPUs (Intel Xeon).", "HSE06 single point with band energies (40 atoms, 12 k-points, bands at 2 k-points): 36 s on 16 vCPUs (AMD EPYC).", "HSE06 single point, 4 runs (cell with vacuum): from 14 s (40 atoms, 4 k-points) to 2.3 min (120 atoms, 2 k-points) on 16 vCPUs (AMD EPYC), summing to 3.8 min.", "r²SCAN relaxation in a fixed cell (80 atoms, 6 k-points, cell with vacuum, 7 steps): 5 s on one H100 GPU.", "r²SCAN relaxation in a fixed cell (80 atoms, 6 k-points, cell with vacuum, 12 steps): 98 s on 16 vCPUs (AMD EPYC).", "r²SCAN relaxation in a fixed cell, 2 runs (40 atoms, 9 k-points, cell with vacuum): 55 s (12 steps) and 82 s (11 steps) on 4 vCPUs.", "r²SCAN single point with band energies (40 atoms, 18 k-points, bands at 1 k-point): 13 s on 4 vCPUs (AMD EPYC 9R45).", "Together these used 18 vCPU-hours and 5 s of an H100.", "These runs were for 5 cuts of its faces together."]}}